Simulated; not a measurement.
{"formula": "MoNi12Ga3", "space_group": "P4/mmm", "property": "magnetic ground state among collinear orders", "method": {"name": "r²SCAN", "program": "dft", "known_error": "On metals of V to Ni other than oxides and halides in our tests, it told rightly whether a magnet has a net moment or is an antiferromagnet in 82 of 96, made strong magnets' net moments 14% too large on average, and gave moments to 13 of 22 that have no magnetic order. Its competing phases and elements may have used any of our builds. Put on one zero, their energies agreed within 0.13 meV per atom in nine of ten, but about one magnetic run in fifty ended in another state."}, "notes": ["The moments are spins alone, and a site's is that within a sphere whose radius is about 0.4 of its atom's shortest bond.", "A label such as Ni2 counts that element's sites, in the structure's order.", "Moments that are too large can reverse the polarisation's sign, as they do in iron.", "In our tests r²SCAN made most magnetic metals' net moments too large, a few by over half. A weak moment can be several times too large, and even a large one may not be real."], "caution": "Some of these results are doubtful; see the notes after them.", "values": {"magnetic_order": "ferromagnetic", "kind_of_order_is_decided_in_this_method": false, "net_moment_μB_per_formula_unit": 1.24, "magnetisation_T": 0.08, "site_moments_μB": {"Mo": -0.04, "Ni2": 0.43, "Ni3": 0.05, "Ni5": 0.27}, "spin_polarisation_at_fermi_level_percent": -48, "list_of_orders": [{"order": "parallel spins", "energy_meV_per_magnetic_atom": 0}, {"order": "spins opposed in none of the Ni2–Ni2 pairs at 3.56 Å and all of the Ni5–Ni5 pairs at 10.65 Å", "energy_meV_per_magnetic_atom": 0.1}, {"order": "spins opposed in half of the Ni2–Ni2 pairs at 3.56 Å and none of the Ni5–Ni5 pairs at 10.65 Å (0.2 μB on only 1/5 of the Ni)", "energy_meV_per_magnetic_atom": 13.7}]}, "structure": {"cell": {"a": 3.557, "c": 14.146}, "sites": [["Mo", "1a", 0, 0, 0], ["Ni", "1c", 0.5, 0.5, 0], ["Ni", "1d", 0.5, 0.5, 0.5], ["Ni", "2h", 0.5, 0.5, 0.2504], ["Ni", "4i", 0, 0.5, 0.1251], ["Ni", "4i", 0, 0.5, 0.3764], ["Ga", "1b", 0, 0, 0.5], ["Ga", "2g", 0, 0, 0.2551]], "relaxed_in": "r²SCAN", "starting_structure": "a calculated one from the Alexandria database"}, "ground_state": {"method": "r²SCAN", "program": "dft", "energy_above_hull_meV_per_atom": 0}, "notes_on_the_results": {"notes": ["By their coarse meshes of k-points, the list's energies can be several meV off.", "The polarisation is averaged over about 0.1 eV, and is negative since it favours the minority spin.", "The magnetic order is undecided, since the lowest states are too close to rank with confidence. One of them has opposed spins and no net moment, and the values are for another. DFT often gives a metal weak moments that the real one lacks, so this one's may not be real.", "This is the lowest state found from 16 collinear starts. The list's distances and energies, per magnetic atom, are from rougher runs with fewer k-points, on the structure relaxed from parallel spins. With the full k-points, and relaxed only where that promised a gain, the best other state lies 0.2 meV per magnetic atom higher. The list leaves out the state without moments, which lies at +15.5. The atoms that count as magnetic here are 5/12 of the Ni."]}}